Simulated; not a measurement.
{"formula": "Mg6ZnAl2", "space_group": "P-62m", "property": "Bader charges", "method": {"name": "r²SCAN, with Bader's analysis of the density", "program": "our DFT code", "known_error": "In our tests on over 100 crystals, our DFT code's and VASP's mean charges of an element differed by 0.01 e in the median, and by about 0.3 e at most, in perchlorates, where our DFT code's match a calculation with all the electrons."}, "notes": ["A Bader charge is not an oxidation state: in a salt it's usually smaller, and in an alloy it also counts how the atoms share the space.", "Our own script averages the atoms' charges, and gives any maximum of the density on a bond between two like atoms of a non-metal or metalloid to those atoms.", "Electrons between the atoms, as in an electride, count as an atom's unless the density has a maximum there."], "structure": {"cell": {"a": 8.016, "c": 3.216}, "sites": [["Mg", "3f", 0.3741, 0, 0], ["Mg", "3g", 0.7202, 0, 0.5], ["Zn", "1a", 0, 0, 0], ["Al", "2d", "1/3", "2/3", 0.5]], "relaxed_in": "r²SCAN", "starting_structure": "a calculated one from the Alexandria database"}, "values": {"mean_charges_e": {"Mg": 1.4, "Zn": -2.98, "Al": -2.72}, "mean_basin_volumes_Å3": {"Mg": 8.0, "Zn": 42.1, "Al": 44.5}}, "ground_state": {"method": "r²SCAN", "program": "our DFT code", "energy_above_hull_meV_per_atom": 23, "magnetic_order": "none"}, "run_times": {"this_property": ["Our DFT code, r²SCAN single point with Bader charges (9 atoms, 735 k-points): 26 s on 4 vCPUs (AMD EPYC)."]}}